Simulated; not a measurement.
{"material": "Pa-3 CoS₂(100) on Fm-3m NiSi₂(110)", "family": "joints between two conductors", "design": {"substrate": "NiSi2", "film": "CoS2", "fit": 1}, "method": "One abrupt interface between two stoichiometric slabs in vacuum, at 0 K, with the film strained to the substrate. Indices are on the axes of each space group's standard setting. Each crystal was relaxed beforehand in r²SCAN+rVV10 in VASP. The learned potential PET-MAD ranked its faces and endings, and with D3 chose the arrangement, and but for magnetic metals and some other magnets set the film's thinning and inner displacements and each slab's far face, which DFT holds as they are. r²SCAN+rVV10 in our DFT code (PAW, 480 eV, dipole correction) relaxed up to 6 Å on each side of the interface, and the same atoms of each slab alone, for up to three pairs of endings. The values are those of the pair with the highest work of separation less the cost of its two cuts, which is the potential's less what the bare slabs gain in DFT.", "check_against_measurements": {"summary": "The works were compared with published values for 30 pairs. The 6 pairs of solid elements, whose values rest on estimated surface energies, were 0.27 J/m² off (root mean square), but the 24 of a metal on a carbide, nitride or boride, mostly measured as liquid drops and then raised by 28% (the median by which the solid metals' calculated surface energies exceed their liquids' measured surface tensions), were 1.3 J/m² too high on average, and their differences hardly beat predicting none (1.15 against 1.26 J/m²). The work functions of 41 faces, nearly all of elements, were 0.31 eV off, and 0.11 eV too low on average. Works between other compounds, and the distance, are unchecked. About a fifth of the library was added after this comparison: most of its magnets, ordered alloys and semimetals, every crystal of over 24 atoms, and those with Pr, Nd or a noble gas.", "properties": {"work of separation": {"bar": "missed, with an error in a change of 1.18 J/m², against a bar of 0.45 and 1.44 for predicting no change", "least_change_taken_as_resolved": "1.45 J/m²"}, "contact potential": {"bar": "missed, with an error in a change of 0.41 eV, against a bar of 0.30 and 0.82 for predicting no change", "least_change_taken_as_resolved": "0.45 eV"}}}, "warnings": ["r²SCAN often makes a magnetic metal's moments too large, as it may CoS₂'s.", "Nothing tests how far the two crystals would react in time, or whether this interface could be grown. Other faces, endings or oxygen contents can give very different values."], "substrate": {"formula": "NiSi2", "space_group": "Fm-3m", "lattice_lengths_A": [5.375, 5.375, 5.375], "face": "(110)", "cells_in_the_ending": 1, "outer_planes_before_relaxing": "NiSi₂, NiSi₂ at 1.9 Å", "on_the_relaxed_bare_face": "each element's outermost atom lies at a depth of 0.0 Å for Si and 0.1 Å for Ni", "bare_work_function_eV": 4.69}, "film": {"formula": "CoS2", "space_group": "Pa-3", "lattice_lengths_A": [5.504, 5.504, 5.504], "face": "(100)", "cells_in_the_ending": 1, "outer_planes_before_relaxing": "S₂, Co₂ at 0.6 Å, S₂ at 1.2 Å, S₂ at 2.8 Å", "on_the_relaxed_bare_face": "each element's outermost atom lies at a depth of 0.0 Å for S and 0.7 Å for Co", "note": "The lattice lengths are the unstrained crystal's, and the bare levels the strained film's.", "bare_work_function_eV": 4.85}, "fit": "2 cells of CoS₂(100) on 3 of NiSi₂(110), with [010] along [001], in 61.3 Å² and 123 atoms; the film is strained by +3.6% and −2.4% in the plane and −0.7% along its normal", "values": {"work_of_separation_J_per_m2": 0.9, "shortest_distance_across_A": 2.2, "contact_potential_eV": 0.16}, "standard_errors": {}, "definitions": {"work_of_separation_J_per_m2": "The energy to part the interface into two relaxed slabs, with the film still strained.", "shortest_distance_across_A": "The shortest distance between an atom of the substrate and one of the film.", "contact_potential_eV": "The film's work function less the substrate's, on the bare faces that join."}, "search": ["the learned potential PET-MAD, with D3's dispersion, relaxed 32 placings, and has a work of separation of 0.84 J/m² for this one", "NiSi₂ ends, before relaxing and in one cell of its face, in NiSi₂, NiSi₂ at 1.9 Å", "CoS₂ ends, before relaxing and in one cell of its face, in S₂, Co₂ at 0.6 Å, S₂ at 1.2 Å, S₂ at 2.8 Å", "the potential has no spin, and was given Ni in place of Co", "in the search, magnetic CoS₂ kept its bulk's structure throughout"], "other_endings": [], "bonding": "shortest distance across 2.20 Å (S–Si, the film's atom first); contacts within 1.17 times their covalent radii and 0.7 Å of both atoms' shortest: S–Si 4.9 per nm² at 2.20–2.27 Å, Co–Si 4.9 per nm² at 2.38–2.69 Å, Co–Ni 1.6 per nm² at 2.91 Å", "magnetism": ["bulk CoS₂ is ferromagnetic, with 1.0 µB on Co and 1.0 µB for each formula unit, which came lowest from 6 collinear starts in VASP's r²SCAN before it was relaxed, by 59 meV for each magnetic atom; longer and non-collinear orders weren't tried, and the real crystal's may differ", "in our DFT code's spheres, which differ from VASP's, its magnetic atoms nearest the interface have 0.8 to 1.3 µB on Co, against 1.1 µB on Co at the bare face; inside the slab they have 1.0 µB on Co", "with spins started as in the bulk, the joined cell has 20.2 µB, and its parts 20.0"], "moments_of_the_structures_atoms_bohr_magnetons": [-0.0, -0.0, -0.0, 0.0, 0.0, 0.0, 0.0, 0.0, 0.0, 0.01, 0.0, 0.0, 0.01, -0.0, 0.0, 0.02, 0.0, -0.0, -0.01, -0.01, 0.0, -0.0, -0.0, -0.0, 0.0, -0.0, 0.0, 0.0, 0.0, -0.0, 0.01, -0.0, 0.0, 0.01, 0.0, 0.0, 0.01, -0.01, 0.01, -0.01, -0.0, 0.01, -0.0, -0.0, -0.0, 0.0, 0.0, 0.0, -0.0, -0.0, 0.0, 0.01, 0.0, -0.0, 0.0, 0.0, 0.0, 0.01, 0.0, -0.01, -0.02, -0.0, -0.03, -0.05, -0.05, 1.13, 1.13, -0.04, -0.04, 0.01, 0.01, 0.96, 0.95, -0.02, -0.02, -0.01, -0.01, 1.03, 1.0, -0.01, -0.01, -0.01, -0.01, 0.97, 1.08, 0.01, 0.01, -0.01, 0.01, 1.25, 1.32, 0.0, -0.01, -0.05, -0.05, 1.13, 1.13, -0.04, -0.04, 0.01, 0.01, 0.94, 0.95, -0.02, -0.02, -0.01, -0.01, 1.02, 1.03, -0.01, -0.01, -0.01, -0.01, 1.1, 0.99, 0.0, 0.01, 0.02, -0.01, 0.87, 0.84, -0.04, 0.0], "structure": {"cell_A": [[0.0, 5.375, 0.0], [-11.401, 0.0, 0.0], [0.0, 0.0, 40.32]], "symbols": "Ni Si Si Ni Si Si Ni Si Si Ni Si Si Ni Si Si Ni Si Si Ni Si Si Ni Si Si Ni Si Si Ni Si Si Ni Si Si Ni Si Si Ni Si Si Ni Si Si Ni Si Si Ni Si Si Ni Si Si Ni Si Si Ni Si Si Ni Si Si Ni Si Si S S Co Co S S S S Co Co S S S S Co Co S S S S Co Co S S S S Co Co S S S S Co Co S S S S Co Co S S S S Co Co S S S S Co Co S S S S Co Co S S", "substrate_atoms": 63, "positions_from_the_learned_potential_A": [[-7.6, 0.0, 7.56], [-5.7, 1.43, 7.45], [-5.7, 3.95, 7.44], [-5.7, 2.69, 9.49], [-7.6, 4.03, 9.34], [-7.6, 1.35, 9.34], [-7.6, 0.0, 11.29], [-5.7, 1.33, 11.29], [-5.7, 4.05, 11.29], [-5.7, 2.69, 13.17], [-7.6, 4.03, 13.17], [-7.6, 1.34, 13.17], [-7.6, 0.0, 15.06], [-5.69, 1.34, 15.06], [-5.7, 4.03, 15.07], [-5.68, 2.68, 16.95], [-7.61, 3.99, 16.92], [-7.59, 1.41, 16.91], [-7.58, 0.03, 18.61], [-5.69, 1.25, 18.9], [-5.71, 4.13, 18.71], [-3.8, 0.0, 7.56], [-1.9, 1.43, 7.45], [-1.9, 3.95, 7.44], [-1.9, 2.69, 9.49], [-3.8, 4.03, 9.34], [-3.8, 1.35, 9.34], [-3.8, 0.0, 11.29], [-1.9, 1.33, 11.29], [-1.9, 4.05, 11.29], [-1.9, 2.69, 13.17], [-3.8, 4.03, 13.17], [-3.8, 1.34, 13.17], [-3.8, 5.37, 15.05], [-1.9, 1.33, 15.05], [-1.9, 4.03, 15.06], [-1.9, 2.67, 16.91], [-3.77, 3.99, 16.92], [-3.8, 1.31, 16.98], [-3.76, 5.27, 18.75], [-1.89, 1.32, 18.85], [-1.9, 3.97, 18.88], [-11.4, 0.0, 7.56], [-9.5, 1.43, 7.45], [-9.5, 3.95, 7.44], [-9.5, 2.69, 9.49], [-11.4, 4.03, 9.34], [-11.4, 1.35, 9.34], [-0.0, 0.0, 11.29], [-9.5, 1.33, 11.29], [-9.5, 4.05, 11.29], [-9.5, 2.69, 13.17], [-11.4, 4.03, 13.17], [0.0, 1.34, 13.17], [-0.0, 5.37, 15.05], [-9.51, 1.35, 15.07], [-9.51, 4.04, 15.06], [-9.53, 2.72, 16.97], [-0.02, 4.05, 16.99], [-0.02, 1.37, 16.91], [-0.04, 0.08, 18.73], [-9.53, 1.26, 18.72], [-9.46, 4.17, 18.91], [-1.56, 4.53, 32.88], [-4.41, 0.66, 32.88], [-6.63, 1.25, 32.28], [-3.78, 3.94, 32.28], [-6.01, 3.35, 31.68], [-3.16, 1.84, 31.68], [-3.16, 4.53, 30.14], [-6.01, 0.66, 30.14], [-3.78, 1.25, 29.54], [-6.63, 3.94, 29.54], [-4.41, 3.35, 28.94], [-1.56, 1.84, 28.94], [-1.56, 4.53, 27.41], [-4.41, 0.66, 27.41], [-6.63, 1.25, 26.81], [-3.78, 3.94, 26.81], [-6.01, 3.35, 26.21], [-3.16, 1.84, 26.21], [-3.16, 4.53, 24.67], [-6.01, 0.66, 24.67], [-3.78, 1.25, 24.07], [-6.63, 3.94, 24.07], [-4.41, 3.35, 23.47], [-1.56, 1.84, 23.47], [-1.56, 4.53, 21.94], [-4.41, 0.66, 21.94], [-6.63, 1.25, 21.34], [-3.78, 3.94, 21.34], [-6.01, 3.35, 20.74], [-3.16, 1.84, 20.74], [-7.26, 4.53, 32.88], [-10.11, 0.66, 32.88], [-0.93, 1.25, 32.28], [-9.48, 3.94, 32.28], [-0.31, 3.35, 31.68], [-8.86, 1.84, 31.68], [-8.86, 4.53, 30.14], [-0.31, 0.66, 30.14], [-9.48, 1.25, 29.54], [-0.93, 3.94, 29.54], [-10.11, 3.35, 28.94], [-7.26, 1.84, 28.94], [-7.26, 4.53, 27.41], [-10.11, 0.66, 27.41], [-0.93, 1.25, 26.81], [-9.48, 3.94, 26.81], [-0.31, 3.35, 26.21], [-8.86, 1.84, 26.21], [-8.86, 4.53, 24.67], [-0.31, 0.66, 24.67], [-9.48, 1.25, 24.07], [-0.93, 3.94, 24.07], [-10.11, 3.35, 23.47], [-7.26, 1.84, 23.47], [-7.26, 4.53, 21.94], [-10.11, 0.66, 21.94], [-0.93, 1.25, 21.34], [-9.48, 3.94, 21.34], [-0.31, 3.35, 20.74], [-8.86, 1.84, 20.74]], "relaxed_positions_A": [[-7.6, 0.0, 7.56], [-5.7, 1.43, 7.45], [-5.7, 3.95, 7.44], [-5.7, 2.69, 9.49], [-7.6, 4.03, 9.34], [-7.6, 1.35, 9.34], [-7.6, 0.0, 11.29], [-5.7, 1.33, 11.29], [-5.7, 4.05, 11.29], [-5.7, 2.69, 13.17], [-7.6, 4.03, 13.17], [-7.6, 1.34, 13.17], [-7.61, 0.01, 15.06], [-5.7, 1.33, 15.06], [-5.7, 4.03, 15.08], [-5.7, 2.67, 16.95], [-7.61, 4.0, 16.96], [-7.6, 1.41, 16.94], [-7.58, 0.03, 18.66], [-5.69, 1.22, 18.88], [-5.71, 4.09, 18.74], [-3.8, 0.0, 7.56], [-1.9, 1.43, 7.45], [-1.9, 3.95, 7.44], [-1.9, 2.69, 9.49], [-3.8, 4.03, 9.34], [-3.8, 1.35, 9.34], [-3.8, 0.0, 11.29], [-1.9, 1.33, 11.29], [-1.9, 4.05, 11.29], [-1.9, 2.69, 13.17], [-3.8, 4.03, 13.17], [-3.8, 1.34, 13.17], [-3.8, 5.38, 15.04], [-1.91, 1.35, 15.08], [-1.9, 4.03, 15.08], [-1.91, 2.68, 16.97], [-3.78, 3.99, 16.92], [-3.8, 1.32, 16.99], [-3.8, 5.28, 18.72], [-1.94, 1.28, 18.88], [-1.91, 4.04, 18.9], [-11.4, 0.0, 7.56], [-9.5, 1.43, 7.45], [-9.5, 3.95, 7.44], [-9.5, 2.69, 9.49], [-11.4, 4.03, 9.34], [-11.4, 1.35, 9.34], [-0.0, 0.0, 11.29], [-9.5, 1.33, 11.29], [-9.5, 4.05, 11.29], [-9.5, 2.69, 13.17], [-11.4, 4.03, 13.17], [0.0, 1.34, 13.17], [-0.01, 5.37, 15.05], [-9.51, 1.36, 15.09], [-9.51, 4.04, 15.07], [-9.52, 2.75, 16.99], [-0.04, 4.06, 17.02], [-0.03, 1.4, 16.91], [-0.06, 0.12, 18.73], [-9.52, 1.27, 18.73], [-9.49, 4.21, 18.92], [-1.56, 4.51, 32.86], [-4.41, 0.65, 32.86], [-6.64, 1.24, 32.26], [-3.79, 3.92, 32.26], [-6.01, 3.34, 31.66], [-3.16, 1.83, 31.66], [-3.16, 4.51, 30.12], [-6.01, 0.65, 30.12], [-3.79, 1.24, 29.52], [-6.64, 3.92, 29.52], [-4.41, 3.34, 28.92], [-1.56, 1.83, 28.92], [-1.56, 4.51, 27.39], [-4.41, 0.65, 27.39], [-6.64, 1.24, 26.79], [-3.79, 3.92, 26.79], [-6.01, 3.34, 26.19], [-3.16, 1.83, 26.19], [-3.17, 4.52, 24.67], [-6.02, 0.64, 24.63], [-3.77, 1.23, 24.05], [-6.63, 3.94, 24.02], [-4.37, 3.31, 23.46], [-1.52, 1.84, 23.5], [-1.51, 4.55, 21.96], [-4.36, 0.61, 21.9], [-6.65, 1.26, 21.19], [-3.69, 3.94, 21.31], [-5.9, 3.27, 20.77], [-3.0, 1.9, 20.79], [-7.26, 4.51, 32.86], [-10.11, 0.65, 32.86], [-0.94, 1.24, 32.26], [-9.49, 3.92, 32.26], [-0.31, 3.34, 31.66], [-8.86, 1.83, 31.66], [-8.86, 4.51, 30.12], [-0.31, 0.65, 30.12], [-9.49, 1.24, 29.52], [-0.94, 3.92, 29.52], [-10.11, 3.34, 28.92], [-7.26, 1.83, 28.92], [-7.26, 4.51, 27.39], [-10.11, 0.65, 27.39], [-0.94, 1.24, 26.79], [-9.49, 3.92, 26.79], [-0.31, 3.34, 26.19], [-8.86, 1.83, 26.19], [-8.85, 4.52, 24.64], [-0.3, 0.63, 24.68], [-9.48, 1.22, 24.03], [-0.92, 3.93, 24.07], [-10.09, 3.3, 23.45], [-7.23, 1.86, 23.42], [-7.28, 4.58, 21.83], [-10.15, 0.59, 21.87], [-0.89, 1.24, 21.36], [-9.55, 3.87, 21.27], [-0.29, 3.25, 20.78], [-8.84, 1.91, 20.75]], "largest_force_eV_per_A": 0.048}, "run_times": ["structure search with the learned potential PET-MAD and D3 (123 atoms): 217 s on 16 vCPUs (AMD EPYC).", "r²SCAN+rVV10 relaxation of a slab in our DFT code, 3 runs (60 to 123 atoms): 88 to 1,384 s each on 16 vCPUs (Intel Xeon).", "r²SCAN+rVV10 single point of a slab in our DFT code (123 atoms): 226 s on 60 vCPUs (AMD EPYC).", "r²SCAN+rVV10 single point of a slab in our DFT code, 2 runs (60 to 63 atoms): 122 to 321 s each on 16 vCPUs (Intel Xeon)."]}